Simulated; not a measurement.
{"formula": "WFe3Pd12", "space_group": "P4/mmm", "property": "electric field gradients and quadrupole couplings", "method": {"name": "r²SCAN", "program": "our DFT code", "known_error": "In our tests on 74 crystals, none a known magnet or with a U, 83 quadrupole couplings lay typically 10% from the measured ones, but small ones can be far off, and in four salts with nearly degenerate d orbitals Fe's Mössbauer splittings were mostly 1.6 to 3 times too large."}, "notes": ["The gradients are for atoms at rest. Vzz is the tensor's principal value of largest size. A coupling is the size of eQVzz/h, for the isotope's tabulated quadrupole moment Q (Stone, IAEA, INDC(NDS)-0833, 2021). A site's number counts its element's sites in the structure's order.", "Spin–orbit coupling is left out, which can move the gradients at and beside W. In our tests it moved some heavy elements' by next to nothing, and Bi's in Bi₂Se₃ by over half.", "We haven't compared a gradient at W with measurement, so the known error doesn't cover it.", "The remaining notes are on the crystal's structure and ground state.", "r²SCAN puts the magnetic metals Cr, Fe and Co too low in energy beside many of their compounds, so one that has been made can seem unstable, most of all where that element is among its competing phases.", "r²SCAN can give a metal moments that are too large, or that the real one lacks, and can choose the wrong order."], "caution": "Some of these results are doubtful; see the notes after them.", "structure": {"cell": {"a": 3.865, "c": 15.591}, "sites": [["W", "1a", 0, 0, 0], ["Fe", "1b", 0, 0, 0.5], ["Fe", "2g", 0, 0, 0.2581], ["Pd", "1c", 0.5, 0.5, 0], ["Pd", "1d", 0.5, 0.5, 0.5], ["Pd", "2h", 0.5, 0.5, 0.2486], ["Pd", "4i", 0, 0.5, 0.1224], ["Pd", "4i", 0, 0.5, 0.3747]], "relaxed_in": "r²SCAN", "starting_structure": "a calculated one from the Alexandria database"}, "values": {"sites": {"W": {"Vzz_1e21_V_per_m2": 2.32, "asymmetry": 0.27}, "Fe1": {"Vzz_1e21_V_per_m2": 0.47, "asymmetry": 0.19}, "Fe2": {"Vzz_1e21_V_per_m2": 0.49, "asymmetry": 0.15}, "Pd1": {"Vzz_1e21_V_per_m2": -7.37, "asymmetry": 0.04, "Vzz_axis": "along c", "isotope": "105Pd", "quadrupole_coupling_size_MHz": 118, "highest_NQR_line_MHz": 35.3}, "Pd2": {"Vzz_1e21_V_per_m2": -5.03, "asymmetry": 0.02, "Vzz_axis": "along c", "isotope": "105Pd", "quadrupole_coupling_size_MHz": 80.3, "highest_NQR_line_MHz": 24.1}, "Pd3": {"Vzz_1e21_V_per_m2": -4.86, "asymmetry": 0.14, "Vzz_axis": "along c", "isotope": "105Pd", "quadrupole_coupling_size_MHz": 77.5, "highest_NQR_line_MHz": 23.2}, "Pd4": {"Vzz_1e21_V_per_m2": -6.89, "asymmetry": 0.14, "Vzz_axis": "at right angles to c", "isotope": "105Pd", "quadrupole_coupling_size_MHz": 110, "highest_NQR_line_MHz": 32.8}, "Pd5": {"Vzz_1e21_V_per_m2": -4.88, "asymmetry": 0.08, "Vzz_axis": "at right angles to c", "isotope": "105Pd", "quadrupole_coupling_size_MHz": 77.9, "highest_NQR_line_MHz": 23.3}}}, "ground_state": {"method": "r²SCAN", "program": "our DFT code", "energy_above_hull_meV_per_atom": 31, "magnetic_order": "antiferromagnetic"}, "notes_on_the_results": {"notes": ["By Löwdin's projections, Pd1's d orbitals hold 9.21 electrons, and dxy + dx²−y² − (dxz + dyz)/2 − dz² is −0.14, with z along the axis of Vzz; Pd2's d orbitals hold 9.37 electrons, and dxy + dx²−y² − (dxz + dyz)/2 − dz² is −0.01, with z along the axis of Vzz; Pd4's d orbitals hold 9.27 electrons, and dxy + dx²−y² − (dxz + dyz)/2 − dz² is −0.08, with z along the axis of Vzz. These counts move charge from anions to cations, so they compare only between sites with like neighbours, and to about 0.03 electron. A positive imbalance makes Vzz more positive, but uneven p orbitals, which aren't counted, often outweigh it.", "The gradient at Pd1, Pd2, Pd3, Pd4 and Pd5 is what is left of large parts that cancel. In our repeats of gradients over 0.3 × 10²¹ V/m² that passed our other checks, our DFT code's and VASP's sizes differed by over a quarter at 3 of 36 sites of Pd and 12 of 55 of Pt.", "At W, Fe1 and Fe2, a coarser mesh of k-points may change the gradient by up to a quarter, or by 0.04 × 10²¹ V/m² where it is small.", "The gradients are those of the magnetic state, whose order, uneven filling of the orbitals or slight distortion can give a site a gradient or an asymmetry that the structure's symmetry forbids. Where it makes a site's atoms differ, the largest is given. Vzz runs from −4.88 to −4.43 at Pd5. An NQR line leaves out the hyperfine field of that order, which would split it.", "The remaining notes are on the crystal's structure and ground state.", "In its magnetic order, a distortion strains the crystal by up to 0.4%, which is averaged out in the structure that is given."]}, "run_times": {"this_property": ["Our DFT code, r²SCAN single point with electric field gradients, 2 runs (32 atoms, spin-polarised): 98 s (112 k-points) and 2.5 min (252 k-points) on 16 vCPUs (Intel Xeon).", "Our DFT code, r²SCAN single point (32 atoms, 432 k-points, spin-polarised): 9.2 min on 16 vCPUs (Intel Xeon).", "Together these used 3.6 vCPU-hours."]}}